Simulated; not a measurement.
{"formula": "TlSrPS4", "space_group": "Pnma", "property": "spin–orbit splittings at the band edges", "method": {"name": "r²SCAN with spin–orbit coupling", "program": "dft", "known_error": "In our tests on 11 semiconductors with no atom heavier than tellurium, r²SCAN's split-off energies were typically 5% under the measured ones (in Carrier and Wei, arXiv:cond-mat/0403409), while its gaps are usually too narrow, and its spin splittings have had only one test against measurement (Sakano et al., arXiv:1205.3005)."}, "notes": ["The bands, and so the gap, were made self-consistent with spin–orbit coupling, with no atom moved.", "The crystal has an inversion, which with time reversal keeps every level twofold, so no band's spins are split.", "The remaining notes are on the crystal's structure and ground state.", "The gap in r²SCAN+rVV10 is typically 20 to 30% too narrow, by our tests.", "With spin–orbit coupling a gap in r²SCAN+rVV10 is usually too narrow, so it needn't be nearer the real one than the gap without."], "values": {"r²SCAN_gap_without_the_coupling_eV": 2.25, "r²SCAN_gap_with_the_coupling_eV": 2.14, "valence_top_at": "Γ", "conduction_bottom_at": "Γ", "valence_spin_splitting_meV": 0, "valence_spin_splitting_coefficient_α_eV_Å": 0, "conduction_spin_splitting_meV": 0, "conduction_spin_splitting_coefficient_α_eV_Å": 0}, "structure": {"cell": {"a": 12.415, "b": 6.585, "c": 8.667}, "sites": [["Tl", "4c", 0.1057, 0.25, 0.1256], ["Sr", "4c", 0.1373, 0.25, 0.6094], ["P", "4c", 0.3486, 0.25, 0.8754], ["S", "4c", 0.432, 0.25, 0.0786], ["S", "4c", 0.4452, 0.25, 0.6853], ["S", "8d", 0.2489, 0.0019, 0.8655]], "relaxed_in": "r²SCAN+rVV10", "starting_structure": "a measured one from the Crystallography Open Database"}, "ground_state": {"method": "r²SCAN+rVV10", "program": "dft", "energy_above_hull_meV_per_atom": 0, "magnetic_order": "none"}, "notes_on_the_results": {"notes": ["Without the coupling, neither edge is a threefold level that lies clear of the other bands, so no split-off energy is given."]}, "run_times": {"this_property": ["r²SCAN single point (28 atoms, 18 k-points): 21 s on 4 vCPUs (AMD EPYC).", "r²SCAN single point (28 atoms, 72 k-points): 15 s on 16 vCPUs (AMD EPYC).", "r²SCAN single point with band energies (28 atoms, 18 k-points, bands at 36 k-points): 20 s on 16 vCPUs (AMD EPYC).", "r²SCAN single point with band energies (28 atoms, 18 k-points, bands at 4 k-points): 22 s on 4 vCPUs (AMD EPYC).", "r²SCAN+SOC single point with band energies (28 atoms, 18 k-points, with a search for the band edges over many further k-points): 33 s on 16 vCPUs (AMD EPYC).", "Together these used 21 vCPU-minutes."]}}